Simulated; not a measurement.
{"formula": "VFeRhZn", "space_group": "F-43m", "property": "plasma frequency and Fermi velocity", "method": {"name": "r²SCAN", "program": "The DFT code and BoltzTraP2 26.3.1", "known_error": "In our tests on 28 metals, its plasma frequencies missed the measured ones by 13% in the median and were mostly too high, most of all in the magnets Fe and FeSn, at 1.7 and 2.6 times the measured."}, "notes": ["BoltzTraP2 interpolated the bands from 657 irreducible k-points. The sums over the Fermi surface are at 300 K, without spin–orbit coupling, averaged over magnetic domains. The plasma frequency is Drude's, unscreened. All electrons are taken to have one mean free path λ, which isn't calculated. Correlations that make electrons heavier are left out.", "These are the figures of the magnetic order that is given, and can change much with that order.", "The remaining notes are on the crystal's structure and ground state.", "r²SCAN puts the magnetic metals Cr, Fe and Co too low in energy beside many of their compounds, so one that has been made can seem unstable, most of all where that element is among its competing phases.", "r²SCAN can give a metal moments that are too large, or that the real one lacks, and can choose the wrong order."], "caution": "The crystal's structure or ground state is in some doubt; see the notes after the results.", "values": {"plasma_frequency_eV": 2.04, "rms_fermi_velocity_1e5_m_per_s": 2.03, "resistivity_times_mean_free_path_1e-16_ohm_m2": 26.4}, "structure": {"cell": {"a": 5.893}, "sites": [["V", "4a", 0, 0, 0], ["Fe", "4c", 0.25, 0.25, 0.25], ["Rh", "4d", 0.75, 0.75, 0.75], ["Zn", "4b", 0.5, 0.5, 0.5]], "relaxed_in": "r²SCAN", "starting_structure": "a calculated one from the Open Quantum Materials Database"}, "ground_state": {"method": "r²SCAN", "program": "dft", "energy_above_hull_meV_per_atom": 116, "magnetic_order": "antiferromagnetic"}, "notes_on_the_results": {"notes": ["On their own k-mesh, these sums have 0.49 states per eV and atom at the Fermi level.", "The remaining notes are on the crystal's structure and ground state.", "In its magnetic order, a distortion strains the crystal by up to 1.2%, which is averaged out in the structure that is given."]}, "run_times": {"this_property": ["r²SCAN single point with band energies, 8 runs (16 atoms, 1,024 k-points, spin-polarised): from 48 s (bands at 46 k-points) to 4.1 min (bands at 278 k-points) on 16 vCPUs, summing to 15 min.", "BoltzTraP2, band interpolation and Boltzmann transport, 4 runs (16 atoms, 20 bands): from 5 s (46 irreducible k-points) to 11 s (657 irreducible k-points) on 4 vCPUs (AMD EPYC), summing to 29 s.", "Together these used 4.0 vCPU-hours."]}}